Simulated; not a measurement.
{"series": "Adatoms on Ru(0001)", "what_changes": "the adatom", "about": "These values are gathered from the members' own records, and the series may have further members that aren't given here. A pair of members is compared in the methods that have both. The methods disagree on it if two put it in opposite orders, each by more than any stated margin, and it's otherwise too close to tell if one is within that margin. Signs are counted likewise. A percentage is null where the mean size is within the margin. Agreement between methods doesn't show that they're right.", "quantities": [{"quantity": "barrier for hopping, in the easiest direction, in eV", "methods_and_checks": ["Plane-wave PAW in the DFT code. Sites and paths were searched on a learned potential that was corrected to each member's first method, and were converged in every semilocal one, while any hybrid's values are single points. A barrier for hopping is the highest saddle on the lowest route that was found from the adatom's lowest site to a copy of it, less that site's energy. On flat faces, mostly of metals, r²SCAN+rVV10's barriers have a median error of 26% against 87 measurements, which misses our mark of 20%."], "members": [{"member": "H", "note": "Its own record lists a doubt.", "r²SCAN+rVV10": 0.146, "PBEsol": 0.154, "RPBE": 0.135}, {"member": "B", "note": "Its own record lists a doubt.", "r²SCAN+rVV10": 0.526, "PBEsol": 0.518, "RPBE": 0.496}, {"member": "C", "note": "Its own record lists a doubt.", "r²SCAN+rVV10": 0.796, "PBEsol": 0.806, "RPBE": 0.747}, {"member": "N", "note": "Its own record lists a doubt.", "r²SCAN+rVV10": 0.949, "PBEsol": 0.943, "RPBE": 0.85}, {"member": "O", "r²SCAN+rVV10": 0.77, "PBEsol": 0.724, "RPBE": 0.633}, {"member": "F", "note": "Its own record lists a doubt.", "r²SCAN+rVV10": 0.093, "PBEsol": 0.097, "RPBE": 0.07}, {"member": "Na", "note": "Its own record lists a doubt.", "r²SCAN+rVV10": 0.009, "PBEsol": 0.011, "RPBE": 0.01}, {"member": "Mg", "note": "Its own record lists a doubt.", "r²SCAN+rVV10": 0.064, "PBEsol": 0.062, "RPBE": 0.057}, {"member": "Al", "note": "Its own record lists a doubt.", "r²SCAN+rVV10": 0.199, "PBEsol": 0.18, "RPBE": 0.17}, {"member": "Si", "note": "Its own record lists a doubt.", "r²SCAN+rVV10": 0.377, "PBEsol": 0.343, "RPBE": 0.327}, {"member": "P", "r²SCAN+rVV10": 0.492, "PBEsol": 0.464, "RPBE": 0.444}, {"member": "S", "note": "Its own record lists a doubt.", "r²SCAN+rVV10": 0.508, "PBEsol": 0.506, "RPBE": 0.464}, {"member": "Cl", "note": "Its own record lists a doubt.", "r²SCAN+rVV10": 0.211, "PBEsol": 0.25, "RPBE": 0.167}, {"member": "Ti", "note": "Its own record lists a doubt.", "r²SCAN+rVV10": 0.396, "PBEsol": 0.385, "RPBE": 0.358}, {"member": "V", "note": "Its own record lists a doubt.", "r²SCAN+rVV10": 0.472, "PBEsol": 0.476, "RPBE": 0.443}, {"member": "Cr", "note": "Its own record lists a doubt.", "r²SCAN+rVV10": 0.161, "PBEsol": 0.44, "RPBE": 0.207}, {"member": "Mn", "r²SCAN+rVV10": 0.154, "PBEsol": 0.206, "RPBE": 0.157}, {"member": "Fe", "r²SCAN+rVV10": 0.248, "PBEsol": 0.305, "RPBE": 0.25}, {"member": "Co", "r²SCAN+rVV10": 0.19, "PBEsol": 0.319, "RPBE": 0.25}, {"member": "Ni", "r²SCAN+rVV10": 0.257, "PBEsol": 0.272, "RPBE": 0.233}, {"member": "Cu", "note": "Its own record lists a doubt.", "r²SCAN+rVV10": 0.125, "PBEsol": 0.128, "RPBE": 0.101}, {"member": "Zn", "note": "Its own record lists a doubt.", "r²SCAN+rVV10": 0.1, "PBEsol": 0.099, "RPBE": 0.074}, {"member": "Ga", "note": "Its own record lists a doubt.", "r²SCAN+rVV10": 0.169, "PBEsol": 0.153, "RPBE": 0.124}, {"member": "Ge", "r²SCAN+rVV10": 0.257, "PBEsol": 0.226, "RPBE": 0.201}, {"member": "Y", "note": "Its own record lists a doubt.", "r²SCAN+rVV10": 0.199, "PBEsol": 0.193, "RPBE": 0.179}, {"member": "Zr", "note": "Its own record lists a doubt.", "r²SCAN+rVV10": 0.398, "PBEsol": 0.386, "RPBE": 0.361}, {"member": "Nb", "note": "Its own record lists a doubt.", "r²SCAN+rVV10": 0.521, "PBEsol": 0.512, "RPBE": 0.479}, {"member": "Mo", "r²SCAN+rVV10": 0.6, "PBEsol": 0.594, "RPBE": 0.557}, {"member": "Ru", "note": "Its own record lists a doubt.", "r²SCAN+rVV10": 0.437, "PBEsol": 0.582, "RPBE": 0.524}, {"member": "Rh", "r²SCAN+rVV10": 0.399, "PBEsol": 0.411, "RPBE": 0.367}, {"member": "Pd", "note": "Its own record lists a doubt.", "r²SCAN+rVV10": 0.164, "PBEsol": 0.163, "RPBE": 0.131}, {"member": "Ag", "note": "Its own record lists a doubt.", "r²SCAN+rVV10": 0.07, "PBEsol": 0.075, "RPBE": 0.055}, {"member": "In", "note": "Its own record lists a doubt.", "r²SCAN+rVV10": 0.084, "PBEsol": 0.078, "RPBE": 0.05}, {"member": "Sn", "note": "Its own record lists a doubt.", "r²SCAN+rVV10": 0.113, "PBEsol": 0.1, "RPBE": 0.079}, {"member": "Sb", "r²SCAN+rVV10": 0.177, "PBEsol": 0.159, "RPBE": 0.147}, {"member": "Hf", "note": "Its own record lists a doubt.", "r²SCAN+rVV10": 0.402, "PBEsol": 0.386, "RPBE": 0.363}, {"member": "Ta", "r²SCAN+rVV10": 0.55, "PBEsol": 0.535, "RPBE": 0.507}, {"member": "W", "r²SCAN+rVV10": 0.652, "PBEsol": 0.64, "RPBE": 0.61}, {"member": "Os", "r²SCAN+rVV10": 0.684, "PBEsol": 0.687, "RPBE": 0.65}, {"member": "Ir", "r²SCAN+rVV10": 0.54, "PBEsol": 0.554, "RPBE": 0.51}, {"member": "Pt", "r²SCAN+rVV10": 0.287, "PBEsol": 0.274, "RPBE": 0.235}, {"member": "Au", "note": "Its own record lists a doubt.", "r²SCAN+rVV10": 0.111, "PBEsol": 0.116, "RPBE": 0.089}, {"member": "Pb", "note": "Its own record lists a doubt.", "r²SCAN+rVV10": 0.054, "PBEsol": 0.05, "RPBE": 0.034}, {"member": "Bi", "r²SCAN+rVV10": 0.122, "PBEsol": 0.109, "RPBE": 0.096}], "agreement": {"margin": 0.02, "all methods": {"on_each_member's_sign": {"agree": 43, "disagree": 0, "too_close_to_tell": 1}, "on_each_pair's_order": {"agree": 845, "disagree": 28, "too_close_to_tell": 73}}, "PBEsol against r²SCAN+rVV10": {"on_each_member's_sign": {"agree": 43, "disagree": 0, "too_close_to_tell": 1}, "on_each_pair's_order": {"agree": 853, "disagree": 28, "too_close_to_tell": 65}, "mean_difference": 0.00995, "mean_absolute_difference_as_percent_of_the_mean_size": 8.0, "mean_absolute_difference_in_changes_between_members_as_percent_of_their_mean_size": 16.5}, "RPBE against r²SCAN+rVV10": {"on_each_member's_sign": {"agree": 43, "disagree": 0, "too_close_to_tell": 1}, "on_each_pair's_order": {"agree": 861, "disagree": 10, "too_close_to_tell": 75}, "mean_difference": -0.0282, "mean_absolute_difference_as_percent_of_the_mean_size": 11.5, "mean_absolute_difference_in_changes_between_members_as_percent_of_their_mean_size": 12.9}}}, {"quantity": "adsorption energy, in eV", "methods_and_checks": ["Plane-wave PAW in the DFT code. Sites and paths were searched on a learned potential that was corrected to each member's first method, and were converged in every semilocal one, while any hybrid's values are single points. An adsorption energy is from the clean slab and the free atom, and is negative where the atom binds. Against 26 measured adsorption energies of metal atoms, nearly all on metals, r²SCAN+rVV10's median error is 26% (0.53 eV; always guessing the measured median gives 15%), and it binds too strongly in 21. That misses our mark of 10%."], "members": [{"member": "H", "note": "Its own record lists a doubt.", "r²SCAN+rVV10": -3.055, "PBEsol": -3.14, "RPBE": -2.781}, {"member": "B", "note": "Its own record lists a doubt.", "r²SCAN+rVV10": -6.557, "PBEsol": -6.828, "RPBE": -6.002}, {"member": "C", "note": "Its own record lists a doubt.", "r²SCAN+rVV10": -7.716, "PBEsol": -8.269, "RPBE": -7.322}, {"member": "N", "note": "Its own record lists a doubt.", "r²SCAN+rVV10": -6.136, "PBEsol": -6.823, "RPBE": -5.905}, {"member": "O", "r²SCAN+rVV10": -6.004, "PBEsol": -6.497, "RPBE": -5.508}, {"member": "F", "note": "Its own record lists a doubt.", "r²SCAN+rVV10": -4.179, "PBEsol": -4.41, "RPBE": -3.751}, {"member": "Na", "note": "Its own record lists a doubt.", "r²SCAN+rVV10": -2.574, "PBEsol": -2.523, "RPBE": -2.104}, {"member": "Mg", "note": "Its own record lists a doubt.", "r²SCAN+rVV10": -2.703, "PBEsol": -2.605, "RPBE": -1.978}, {"member": "Al", "note": "Its own record lists a doubt.", "r²SCAN+rVV10": -4.505, "PBEsol": -4.5, "RPBE": -3.736}, {"member": "Si", "note": "Its own record lists a doubt.", "r²SCAN+rVV10": -5.896, "PBEsol": -6.01, "RPBE": -5.157}, {"member": "P", "r²SCAN+rVV10": -5.797, "PBEsol": -6.065, "RPBE": -5.151}, {"member": "S", "note": "Its own record lists a doubt.", "r²SCAN+rVV10": -6.033, "PBEsol": -6.299, "RPBE": -5.306}, {"member": "Cl", "note": "Its own record lists a doubt.", "r²SCAN+rVV10": -4.139, "PBEsol": -4.25, "RPBE": -3.426}, {"member": "Ti", "note": "Its own record lists a doubt.", "r²SCAN+rVV10": -5.879, "PBEsol": -6.739, "RPBE": -5.608}, {"member": "V", "note": "Its own record lists a doubt.", "r²SCAN+rVV10": -4.984, "PBEsol": -5.944, "RPBE": -4.835}, {"member": "Cr", "note": "Its own record lists a doubt.", "r²SCAN+rVV10": -3.201, "PBEsol": -3.794, "RPBE": -2.795}, {"member": "Mn", "r²SCAN+rVV10": -3.649, "PBEsol": -3.986, "RPBE": -3.055}, {"member": "Fe", "r²SCAN+rVV10": -4.373, "PBEsol": -4.885, "RPBE": -3.743}, {"member": "Co", "r²SCAN+rVV10": -4.026, "PBEsol": -4.791, "RPBE": -3.54}, {"member": "Ni", "r²SCAN+rVV10": -4.045, "PBEsol": -4.734, "RPBE": -3.601}, {"member": "Cu", "note": "Its own record lists a doubt.", "r²SCAN+rVV10": -3.644, "PBEsol": -3.622, "RPBE": -2.788}, {"member": "Zn", "note": "Its own record lists a doubt.", "r²SCAN+rVV10": -2.072, "PBEsol": -1.98, "RPBE": -1.23}, {"member": "Ga", "note": "Its own record lists a doubt.", "r²SCAN+rVV10": -3.937, "PBEsol": -3.949, "RPBE": -3.1}, {"member": "Ge", "r²SCAN+rVV10": -5.231, "PBEsol": -5.327, "RPBE": -4.407}, {"member": "Y", "note": "Its own record lists a doubt.", "r²SCAN+rVV10": -6.172, "PBEsol": -6.367, "RPBE": -5.282}, {"member": "Zr", "note": "Its own record lists a doubt.", "r²SCAN+rVV10": -7.139, "PBEsol": -7.839, "RPBE": -6.591}, {"member": "Nb", "note": "Its own record lists a doubt.", "r²SCAN+rVV10": -6.864, "PBEsol": -7.657, "RPBE": -6.393}, {"member": "Mo", "r²SCAN+rVV10": -5.057, "PBEsol": -6.111, "RPBE": -4.798}, {"member": "Ru", "note": "Its own record lists a doubt.", "r²SCAN+rVV10": -5.267, "PBEsol": -6.246, "RPBE": -4.788}, {"member": "Rh", "r²SCAN+rVV10": -4.908, "PBEsol": -5.714, "RPBE": -4.373}, {"member": "Pd", "note": "Its own record lists a doubt.", "r²SCAN+rVV10": -4.112, "PBEsol": -4.113, "RPBE": -3.072}, {"member": "Ag", "note": "Its own record lists a doubt.", "r²SCAN+rVV10": -3.012, "PBEsol": -2.955, "RPBE": -2.142}, {"member": "In", "note": "Its own record lists a doubt.", "r²SCAN+rVV10": -3.522, "PBEsol": -3.517, "RPBE": -2.701}, {"member": "Sn", "note": "Its own record lists a doubt.", "r²SCAN+rVV10": -4.707, "PBEsol": -4.785, "RPBE": -3.875}, {"member": "Sb", "r²SCAN+rVV10": -4.711, "PBEsol": -4.911, "RPBE": -3.932}, {"member": "Hf", "note": "Its own record lists a doubt.", "r²SCAN+rVV10": -7.511, "PBEsol": -7.851, "RPBE": -6.571}, {"member": "Ta", "r²SCAN+rVV10": -8.049, "PBEsol": -8.624, "RPBE": -7.211}, {"member": "W", "r²SCAN+rVV10": -6.839, "PBEsol": -7.658, "RPBE": -6.315}, {"member": "Os", "r²SCAN+rVV10": -6.435, "PBEsol": -7.297, "RPBE": -5.784}, {"member": "Ir", "r²SCAN+rVV10": -6.135, "PBEsol": -6.874, "RPBE": -5.426}, {"member": "Pt", "r²SCAN+rVV10": -5.581, "PBEsol": -5.83, "RPBE": -4.638}, {"member": "Au", "note": "Its own record lists a doubt.", "r²SCAN+rVV10": -3.76, "PBEsol": -3.68, "RPBE": -2.755}, {"member": "Pb", "note": "Its own record lists a doubt.", "r²SCAN+rVV10": -4.344, "PBEsol": -4.473, "RPBE": -3.585}, {"member": "Bi", "r²SCAN+rVV10": -4.301, "PBEsol": -4.575, "RPBE": -3.604}], "agreement": {"margin": 0.02, "all methods": {"on_each_member's_sign": {"agree": 44, "disagree": 0}, "on_each_pair's_order": {"agree": 876, "disagree": 57, "too_close_to_tell": 13}}, "PBEsol against r²SCAN+rVV10": {"on_each_member's_sign": {"agree": 44, "disagree": 0}, "on_each_pair's_order": {"agree": 896, "disagree": 41, "too_close_to_tell": 9}, "mean_difference": -0.37, "mean_absolute_difference_as_percent_of_the_mean_size": 7.8, "mean_absolute_difference_in_changes_between_members_as_percent_of_their_mean_size": 23.8}, "RPBE against r²SCAN+rVV10": {"on_each_member's_sign": {"agree": 44, "disagree": 0}, "on_each_pair's_order": {"agree": 895, "disagree": 33, "too_close_to_tell": 18}, "mean_difference": 0.639, "mean_absolute_difference_as_percent_of_the_mean_size": 12.8, "mean_absolute_difference_in_changes_between_members_as_percent_of_their_mean_size": 15.2}}}]}